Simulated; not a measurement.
{"formula": "BaAl4S7", "space_group": "Pmn2_1", "property": "point defect", "of": {"defect": "Cl on S's site", "site": ["S", "2a", 0, 0.856, 0.5152]}, "method": {"name": "r²SCAN supercell at one k-point, searched from several starting structures in PBEsol, corrected for its size, and set against HSE06's band edges", "program": "VASP 6.6.1, with our DFT code for the band edges and the permittivity, and pydefect 0.10.1 for the correction", "known_error": "Twenty donors' levels were 0.15 eV from measured ones on average, but the seven deeper than 0.1 eV were 0.4 off and the worst 1.4; formation energies were 0.5 eV off for Schottky and Frenkel pairs, nearly all in halides, and a like calculation of neutral oxygen vacancies was 0.8 eV off."}, "notes": ["The remaining notes are on the crystal's structure and ground state.", "The gap in r²SCAN is typically 20 to 30% too narrow, by our tests."], "caution": "Some of these results are doubtful; see the notes after them.", "values": {"host_band_gap_eV": 4.15, "stable_charges": [1, -1], "further_charges_may_be_stable": true, "transition_levels": [{"charges": "+1/-1", "above_valence_band_eV": 3.57, "below_conduction_band_eV": 0.59}], "formation_energy_with_fermi_level_at_valence_band_top_eV": {"+1": -1.88, "0": 1.7, "-1": 5.25}, "formation_energy_with_fermi_level_in_mid_gap_eV": 0.19, "growth_for_these_energies": {"favours_the_defect": "most", "chemical_potentials_from_elements_at_0_K_eV": {"Cl": -2.49, "S": -2.07}, "in_equilibrium_with": ["elemental Al", "solid Al₂S₃ from the Materials Project", "solid BaCl₂ from the Materials Project"]}, "capture_of_a_carrier": {"charge_before": -1, "captures": "hole", "zero_phonon_line_eV": 3.55, "relaxation_energy_eV": 1.53, "mean_phonon_energy_meV": null, "huang_rhys_factor": null, "classical_barrier_to_nonradiative_capture_eV": null, "emission_peak_if_radiative_eV": 2.02, "emission_width_at_300_K_eV": 0.71}}, "structure": {"cell": {"a": 14.908, "b": 6.253, "c": 5.924}, "sites": [["Ba", "2a", 0, 0.1566, 0], ["Al", "4b", 0.1194, 0.6711, 0.4009], ["Al", "4b", 0.2479, 0.1848, 0.4179], ["S", "2a", 0, 0.856, 0.5152], ["S", "4b", 0.1168, 0.3283, 0.5058], ["S", "4b", 0.1193, 0.6939, 0.0232], ["S", "4b", 0.2511, 0.1672, 0.0286]], "relaxed_in": "r²SCAN", "starting_structure": "a measured one from the Crystallography Open Database"}, "ground_state": {"method": "r²SCAN", "program": "our DFT code", "energy_above_hull_meV_per_atom": 0, "magnetic_order": "none"}, "notes_on_the_results": {"notes": ["Charges from +1 to −1 were calculated, in a supercell of 96 atoms whose images lie 12.5 Å apart. There, at one mean-value k-point, away from Γ, VASP relaxed twelve defect structures with PBEsol, and then, with r²SCAN, the best at each charge that the defect held. A relaxation stops, often at its first step in the second functional, once it is predicted to gain under 4 meV more in the first or 8 meV in the second, and that gain is counted. One that runs out of steps may have up to 50 meV left. The size correction (after Kumagai and Oba) uses a static permittivity of 11.4 to 14.5 by axis. Of three sites it is on the one that is lowest at a charge of +1, by 0.20 and 0.80 eV in PBEsol. Its other charges were started only there, and on another site its levels may differ. Of the four sites that S has, only three were calculated.", "Aligned by the mean electrostatic potential, HSE06's valence-band top lies 0.46 eV below r²SCAN's, and its conduction-band bottom 0.11 eV above r²SCAN's, whose gap is 3.58 eV with the supercell's settings. Unless it is said below, a deep level stays put while those edges move, so its depth changes by that edge's shift.", "The level (+1/−1) takes more than one electron at once, but there the charge 0 lies 0.02 eV higher, so near that a negative U isn't shown.", "At a charge of +1, it has 2 Al at 2.31 Å, where S had 2 Al at 2.23 Å. At a charge of −1, it has 2 Al at 2.43 to 2.57 Å and 1 Ba at 3.10 Å, where S had 2 Al at 2.23 Å, and lies 0.7 Å off the site.", "At a charge of −1 the defect can capture a hole from the valence-band top, which frees 3.55 eV. The atoms then rearrange, by 11.9 amu^½ Å in mass-weighted distance, and give 1.53 eV to phonons, so the emission peaks at 2.02 eV. Of that relaxation, 0.20 eV is the correction for the cell's size, mostly for the ions' polarisation beyond it. The motion and its forces are only those within the cell. An atom moves by 1.5 Å or more, so that distance is too long if a like site lies nearer. By the forces that set off that motion, the phonons' mean energy is 36 meV, and so the Huang–Rhys factor is 43. That makes the band 0.55 eV wide at half its height in the cold, and 0.71 eV at 300 K. The two states' parabolas cross 0.66 eV up, which is the classical barrier to capture without light. Any error in HSE06's gap passes into these energies. This capture is at the level (0/−1), 3.55 eV above the valence-band top and 0.60 eV below the conduction-band bottom. That isn't among the levels above, since the state at a charge of 0 misses being stable by 0.02 eV where it comes nearest. In that state, with one unpaired electron and 57% of the atoms' spin on one Al and one S, it has 1 Al at 2.17 Å, where S had 2 Al at 2.23 Å (of which 1 Al is now 3.41 Å away), and one Al atom has moved 1.1 Å away from the defect's site. One pair of parabolas doesn't describe so long a move, so the phonons' energy, the Huang–Rhys factor and the barrier can't be trusted. The hole is taken from its band's edge, though by this method it first traps itself in this crystal, by 0.49 eV, which would lower the zero-phonon line by as much. In our tests in GaN, this method's emission peaks were 0.15 to 0.9 eV too low.", "Cl₂ is taken as no richer than at 1000 K and 1 bar, and all else is at 0 K. With the Fermi level less than 1.88 eV above the valence-band top its energy is below zero, so it would form until it had pushed the Fermi level back.", "Only the nearest neighbours are listed, so longer bonds may be left out. HSE06 often makes so wide a gap too narrow, by a few tenths of an eV or, in the widest, by over 2 eV, so levels may lie further from one edge or both than is given, and one just inside the true gap may be missed. The edges' error also passes into the formation energies of charged states, and of those with a shallow or localised carrier."]}, "run_times": {"this_property": ["Our DFT code, r²SCAN single point (24 atoms, 18 k-points): 18 s on 4 vCPUs (AMD EPYC).", "Our DFT code, HSE06 single point with band energies (24 atoms, 12 k-points, bands at 3 k-points): 92 s on 16 vCPUs (AMD EPYC).", "Our DFT code, r²SCAN single point with band energies (24 atoms, 36 k-points, bands at 4 k-points): 26 s on 4 vCPUs (AMD EPYC).", "Our DFT code, r²SCAN DFPT Γ-point phonons, permittivity and Born charges with their ground state (24 atoms, 18 k-points, further k-points of its own for the field's response): 72 s on 16 vCPUs (AMD EPYC).", "Our DFT code, r²SCAN DFPT Γ-point phonons with their ground state (24 atoms, 72 k-points): 2.1 min on 16 vCPUs (AMD EPYC).", "pydefect, finite-size charge corrections, 15 runs: 3 to 6 s each on 4 vCPUs (AMD EPYC), summing to 50 s.", "Its runs, timed or not, include those on the perfect crystal, and any on an element, but not those behind its hull of competing phases."]}}